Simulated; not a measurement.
{"formula": "C16H10BrNO3", "space_group": "P-1", "property": "Bader charges", "method": {"name": "r²SCAN+rVV10, with Bader's analysis of the density", "program": "our DFT code", "known_error": "In our tests on over 100 crystals, our DFT code's and VASP's mean charges of an element differed by 0.01 e in the median, and by about 0.3 e at most, in perchlorates, where our DFT code's match a calculation with all the electrons."}, "notes": ["Sites are numbered by element in the order of the structure's list, and are given only where an element's atoms differ by 0.05 e or more.", "A Bader charge is not an oxidation state: in a salt it's usually smaller, and in an alloy it also counts how the atoms share the space.", "Our own script averages the atoms' charges, and gives any maximum of the density on a bond between two like atoms of a non-metal or metalloid to those atoms.", "The remaining notes are on the crystal's structure and ground state.", "In a crystal of molecules, the gap in r²SCAN+rVV10 was typically 35 to 45% narrower than by G₀W₀ in our tests."], "values": {"mean_charges_e": {"C": 0.24, "H": 0.13, "O": -1.21, "N": -1.33, "Br": -0.12}, "charges_of_unlike_sites_e": {"C1": -0.03, "C2": 0.0, "C3": 0.01, "C4": 1.0, "C5": 0.02, "C6": -0.13, "C7": 0.02, "C8": 0.47, "C9": 0.01, "C10": 0.01, "C11": -0.02, "C12": 0.38, "C13": -0.01, "C14": -0.03, "C15": 0.5, "C16": 1.6, "H1": 0.06, "H2": 0.14, "H3": 0.06, "H4": 0.12, "H5": 0.1, "H6": 0.09, "H7": 0.05, "H8": 0.07, "H9": 0.1, "H10": 0.49, "O1": -1.23, "O2": -1.21, "O3": -1.18}, "mean_basin_volumes_Å3": {"C": 9.8, "H": 5.8, "O": 14.8, "N": 13.4, "Br": 35.8}}, "structure": {"cell": {"a": 5.63, "b": 7.844, "c": 14.448, "alpha": 96.38, "beta": 99.61, "gamma": 91.53}, "sites": [["C", "2i", 0.0197, 0.2472, 0.4124], ["C", "2i", 0.0312, 0.127, 0.8669], ["C", "2i", 0.0678, 0.3472, 0.2368], ["C", "2i", 0.0822, 0.4016, 0.1446], ["C", "2i", 0.0858, 0.2643, 0.701], ["C", "2i", 0.1232, 0.8285, 0.2932], ["C", "2i", 0.1243, 0.6497, 0.9272], ["C", "2i", 0.1417, 0.7401, 0.7501], ["C", "2i", 0.1517, 0.8984, 0.2115], ["C", "2i", 0.1677, 0.7905, 0.6627], ["C", "2i", 0.2316, 0.3346, 0.4012], ["C", "2i", 0.2418, 0.2229, 0.8629], ["C", "2i", 0.2548, 0.3834, 0.3143], ["C", "2i", 0.2679, 0.2892, 0.779], ["C", "2i", 0.3184, 0.7355, 0.9077], ["C", "2i", 0.4565, 0.2014, 0.0244], ["H", "2i", 0.0018, 0.2063, 0.4802], ["H", "2i", 0.0074, 0.0725, 0.9301], ["H", "2i", 0.1065, 0.3189, 0.637], ["H", "2i", 0.122, 0.6171, 0.9979], ["H", "2i", 0.3132, 0.973, 0.2069], ["H", "2i", 0.3315, 0.8598, 0.6555], ["H", "2i", 0.3776, 0.3621, 0.4607], ["H", "2i", 0.4166, 0.4513, 0.3038], ["H", "2i", 0.4322, 0.3625, 0.7765], ["H", "2i", 0.4378, 0.6554, 0.0733], ["O", "2i", 0.2589, 0.4863, 0.1298], ["O", "2i", 0.3128, 0.1024, 0.0482], ["O", "2i", 0.3318, 0.7799, 0.8216], ["N", "2i", 0.4318, 0.2618, 0.939], ["Br", "2i", 0.3718, 0.8623, 0.4014]], "relaxed_in": "r²SCAN+rVV10", "starting_structure": "a measured one from the Crystallography Open Database"}, "ground_state": {"method": "r²SCAN+rVV10", "program": "our DFT code", "energy_above_hull_meV_per_atom": 275, "magnetic_order": "none"}, "run_times": {"this_property": ["Our DFT code, r²SCAN+rVV10 single point with Bader charges (62 atoms, 80 k-points): 30 s on 16 vCPUs (AMD EPYC)."]}}